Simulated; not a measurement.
{"material": "amorphous Ga₂O₃ on Si", "family": "amorphous insulators on silicon, germanium and other cubic channels", "design": {"channel": "Si", "host": "Ga", "guest": null, "share": 0.4, "nitrogen": 0}, "what": "one periodic stack of amorphous Ga₂O₃ and Si(001), with two interfaces", "formula": "Ga54O97Si88", "method": "A stack is periodic, with two abrupt interfaces on Si(001), and has no native oxide, interlayer, hydrogen or fixed charge. The insulator has just enough extra anions to take the electrons of the faces' cut bonds. The insulator was melted and quenched between the faces by the learned potential PET-MAD, with every mass set to 25 u, under restraints that keep the channel whole, its back bonds free of anions, the anions apart and the film unpolarised. Then r²SCAN relaxed it for up to about eight steps at one k-point, with the channel's inner planes held, and lined up the two sides by the potentials at their atoms. The insulator's edges are medians over 6 cells of the glass alone, which PET-MAD quenched and r²SCAN relaxed. They are from PBE0 with 1/ε∞ of exact exchange, in one snapshot of PET-MAD's zero-point and 300 K vibrations. The channel's edges are HSE06's at r²SCAN's lattice, with the valence edge raised as spin–orbit coupling raises r²SCAN's. The code is our DFT code, but for the channel's lattice and spin–orbit shift and the glass's ε∞, which are VASP's.", "check_against_measurements": {"summary": "This method failed its check, against internal photoemission from one group on 12 channels and photoemission from seven groups on silicon. Between channels, a change in the insulator's conduction edge over the channel's valence edge was 0.68 eV off (root mean square), where 0.5 was allowed and predicting no change gives 0.70. A change of insulator was 0.69 eV off for electrons, against 0.64, and 0.87 for holes, against 0.92. Without silica, both were about twice as far off as predicting no change. Against internal photoemission, the conduction edges of insulators other than silica lay 0.5 eV too low on silicon, on average, and 0.5 eV too high on germanium. Barriers for holes were 0.7 eV too high on average, and Al₂O₃'s and HfO₂'s on silicon 0.9 to 2.3 eV too high. Nine of the alloy channels weren't compared, SiGe among them. The channel's gap, which the barrier for electrons subtracts, is unchecked, as are the density, the permittivity and the bonds.", "properties": {}}, "caveats": ["The potential feels no long-range field, and it sets where the ions near the interface end up, and so the interface's dipole. Melting eight pairs again in r²SCAN moved their mean barriers by up to 0.7 eV, and the standard errors leave that out.", "A stack has a gap if r²SCAN gives it over 0.3 eV at its one k-point. The others are averaged in, and the mean is unsound if they are the majority.", "By our own rule, a cell is partly crystallised if its cations' strongest Bragg peak is over half a perfect crystal's. Glassy ones have 0.15 to 0.4 of it, and some lie between.", "The hybrid's gaps of these glasses can miss those of real films by about 2 eV either way. Silica's is 9.9 eV against a measured 8.9 (Afanas'ev and Stesmans, 2000)."], "this_stack": {"electron_barrier_ev": null, "hole_barrier_ev": null, "r2scan_gap_at_one_k_point_ev": 0.204}, "mean_of_all_stacks": {"electron_barrier_ev": null, "hole_barrier_ev": null, "percent_with_a_gap": 0.0}, "partly_crystallised": false, "strongest_bragg_peak_of_the_cations": 0.169, "mean_atom_of_the_channel_faces": {"bonds_to_insulator_anions": 2.062, "bonds_to_insulator_cations": 0.0, "bonds_along_the_face": 0.0, "share_with_under_four_bonds": 0.0}, "largest_force_left_ev_angstrom": 0.896, "quench_ps": 13.8, "structure_from_learned_potential": {"lattice_angstrom": [[10.88, 0.0, 0.0], [0.0, 10.88, 0.0], [0.0, 0.0, 32.193]], "sites_fractional": [["Si", 0.981, 0.9655, 0.4289], ["Si", 0.2812, 0.2534, 0.417], ["Si", 0.9921, 0.48, 0.4151], ["Si", 0.3062, 0.7863, 0.4407], ["Si", 0.4916, 0.9953, 0.416], ["Si", 0.7842, 0.2756, 0.4198], ["Si", 0.4825, 0.4676, 0.431], ["Si", 0.7759, 0.7526, 0.4231], ["Si", 0.1333, 0.3649, 0.378], ["Si", 0.3861, 0.1261, 0.3717], ["Si", 0.134, 0.8707, 0.3842], ["Si", 0.3754, 0.6263, 0.388], ["Si", 0.628, 0.3798, 0.3828], ["Si", 0.8814, 0.1148, 0.383], ["Si", 0.6315, 0.866, 0.3821], ["Si", 0.8821, 0.6251, 0.3766], ["Si", 0.9998, 0.2438, 0.3382], ["Si", 0.2464, 0.9977, 0.3378], ["Si", 0.0084, 0.7555, 0.3382], ["Si", 0.2543, 0.5047, 0.3399], ["Si", 0.5107, 0.2587, 0.336], ["Si", 0.7494, 0.999, 0.3393], ["Si", 0.4985, 0.7454, 0.3406], ["Si", 0.7493, 0.502, 0.3378], ["Si", 0.125, 0.125, 0.2957], ["Si", 0.375, 0.375, 0.2957], ["Si", 0.125, 0.625, 0.2957], ["Si", 0.375, 0.875, 0.2957], ["Si", 0.625, 0.125, 0.2957], ["Si", 0.875, 0.375, 0.2957], ["Si", 0.625, 0.625, 0.2957], ["Si", 0.875, 0.875, 0.2957], ["Si", 0.0, 0.0, 0.2535], ["Si", 0.25, 0.25, 0.2535], ["Si", 0.0, 0.5, 0.2535], ["Si", 0.25, 0.75, 0.2535], ["Si", 0.5, 0.0, 0.2535], ["Si", 0.75, 0.25, 0.2535], ["Si", 0.5, 0.5, 0.2535], ["Si", 0.75, 0.75, 0.2535], ["Si", 0.125, 0.375, 0.2112], ["Si", 0.375, 0.125, 0.2112], ["Si", 0.125, 0.875, 0.2112], ["Si", 0.375, 0.625, 0.2112], ["Si", 0.625, 0.375, 0.2112], ["Si", 0.875, 0.125, 0.2112], ["Si", 0.625, 0.875, 0.2112], ["Si", 0.875, 0.625, 0.2112], ["Si", 0.0, 0.25, 0.169], ["Si", 0.25, 0.0, 0.169], ["Si", 0.0, 0.75, 0.169], ["Si", 0.25, 0.5, 0.169], ["Si", 0.5, 0.25, 0.169], ["Si", 0.75, 0.0, 0.169], ["Si", 0.5, 0.75, 0.169], ["Si", 0.75, 0.5, 0.169], ["Si", 0.125, 0.125, 0.1267], ["Si", 0.375, 0.375, 0.1267], ["Si", 0.125, 0.625, 0.1267], ["Si", 0.375, 0.875, 0.1267], ["Si", 0.625, 0.125, 0.1267], ["Si", 0.875, 0.375, 0.1267], ["Si", 0.625, 0.625, 0.1267], ["Si", 0.875, 0.875, 0.1267], ["Si", 0.9963, 0.0052, 0.0848], ["Si", 0.2489, 0.2516, 0.0828], ["Si", 0.0003, 0.4998, 0.0816], ["Si", 0.2503, 0.7508, 0.082], ["Si", 0.498, 0.0014, 0.0827], ["Si", 0.7477, 0.2513, 0.0827], ["Si", 0.4952, 0.5043, 0.0826], ["Si", 0.7543, 0.7449, 0.0842], ["Si", 0.1248, 0.3755, 0.0376], ["Si", 0.3712, 0.1256, 0.0393], ["Si", 0.1271, 0.8877, 0.0434], ["Si", 0.3716, 0.6273, 0.0358], ["Si", 0.6198, 0.3764, 0.0407], ["Si", 0.8719, 0.1253, 0.0395], ["Si", 0.6266, 0.8691, 0.0436], ["Si", 0.8768, 0.6237, 0.0377], ["Si", 0.0189, 0.2257, 0.996], ["Si", 0.2305, 0.0189, 0.9926], ["Si", 0.9847, 0.7856, 0.0014], ["Si", 0.2656, 0.4806, 0.9911], ["Si", 0.4749, 0.273, 0.9967], ["Si", 0.7634, 0.9744, 0.9996], ["Si", 0.5285, 0.7319, 0.9967], ["Si", 0.7261, 0.5136, 0.9958], ["O", 0.395, 0.5557, 0.7233], ["O", 0.2879, 0.9627, 0.953], ["O", 0.9652, 0.2717, 0.9516], ["O", 0.1916, 0.6934, 0.8775], ["O", 0.358, 0.0471, 0.7588], ["Ga", 0.0435, 0.7399, 0.9071], ["Ga", 0.9654, 0.2151, 0.7608], ["O", 0.3917, 0.1544, 0.6], ["O", 0.9319, 0.3999, 0.7623], ["Ga", 0.7123, 0.5789, 0.6863], ["O", 0.1877, 0.8048, 0.4722], ["O", 0.8525, 0.9212, 0.8064], ["O", 0.5772, 0.4853, 0.663], ["Ga", 0.0348, 0.0832, 0.6839], ["O", 0.7603, 0.4527, 0.9512], ["O", 0.5775, 0.3738, 0.5781], ["Ga", 0.8351, 0.3299, 0.9246], ["O", 0.0049, 0.9273, 0.6533], ["Ga", 0.1084, 0.9432, 0.6065], ["O", 0.7428, 0.9892, 0.6628], ["O", 0.4129, 0.7195, 0.4693], ["O", 0.5103, 0.5473, 0.8049], ["O", 0.9179, 0.0752, 0.7259], ["Ga", 0.1487, 0.5185, 0.8949], ["O", 0.6949, 0.012, 0.9567], ["Ga", 0.0812, 0.4266, 0.7891], ["O", 0.6952, 0.366, 0.8094], ["Ga", 0.2418, 0.7719, 0.8307], ["Ga", 0.794, 0.2574, 0.8421], ["Ga", 0.5251, 0.3742, 0.8102], ["Ga", 0.5562, 0.5319, 0.6039], ["O", 0.5346, 0.4671, 0.479], ["Ga", 0.934, 0.3505, 0.6807], ["O", 0.2512, 0.1667, 0.4568], ["O", 0.3462, 0.3826, 0.8081], ["Ga", 0.5848, 0.0385, 0.6477], ["Ga", 0.3519, 0.759, 0.63], ["O", 0.9339, 0.1932, 0.6501], ["O", 0.0681, 0.2523, 0.7129], ["O", 0.2057, 0.063, 0.6796], ["O", 0.6392, 0.8027, 0.7996], ["O", 0.5169, 0.0257, 0.8891], ["O", 0.1212, 0.6843, 0.6929], ["O", 0.5127, 0.7014, 0.6214], ["O", 0.8965, 0.697, 0.5209], ["Ga", 0.9982, 0.2213, 0.5953], ["O", 0.9806, 0.1045, 0.8651], ["O", 0.0771, 0.8296, 0.5649], ["O", 0.8054, 0.8358, 0.5975], ["Ga", 0.271, 0.2403, 0.5676], ["O", 0.1465, 0.9162, 0.8167], ["O", 0.8517, 0.337, 0.5902], ["O", 0.4576, 0.5548, 0.5564], ["Ga", 0.689, 0.26, 0.5946], ["O", 0.0877, 0.2566, 0.8], ["O", 0.8429, 0.4726, 0.5178], ["O", 0.8748, 0.8602, 0.4374], ["Ga", 0.7437, 0.0272, 0.7815], ["O", 0.6601, 0.8468, 0.8777], ["Ga", 0.1005, 0.5962, 0.6463], ["Ga", 0.7634, 0.3934, 0.7577], ["O", 0.7138, 0.5931, 0.5836], ["Ga", 0.3311, 0.9711, 0.7062], ["Ga", 0.1859, 0.3737, 0.7031], ["Ga", 0.3663, 0.094, 0.4908], ["O", 0.5372, 0.0728, 0.4581], ["O", 0.5194, 0.3062, 0.7491], ["Ga", 0.6196, 0.1677, 0.4973], ["O", 0.3466, 0.8083, 0.6906], ["Ga", 0.472, 0.4134, 0.7028], ["Ga", 0.8416, 0.3019, 0.52], ["O", 0.7936, 0.2952, 0.7115], ["O", 0.2375, 0.1033, 0.5342], ["Ga", 0.2644, 0.6804, 0.7207], ["Ga", 0.9301, 0.7516, 0.5724], ["Ga", 0.2875, 0.5598, 0.5642], ["O", 0.4309, 0.9597, 0.524], ["O", 0.731, 0.2206, 0.8931], ["O", 0.7494, 0.2441, 0.4698], ["O", 0.3686, 0.9261, 0.436], ["O", 0.2194, 0.5234, 0.946], ["Ga", 0.9921, 0.9573, 0.8397], ["Ga", 0.9928, 0.5555, 0.5071], ["Ga", 0.4599, 0.782, 0.5184], ["Ga", 0.4728, 0.3989, 0.5283], ["O", 0.8362, 0.4836, 0.6619], ["O", 0.6967, 0.5457, 0.7432], ["Ga", 0.3972, 0.9932, 0.5787], ["Ga", 0.6387, 0.7871, 0.5934], ["O", 0.1663, 0.238, 0.6127], ["Ga", 0.648, 0.6372, 0.7921], ["Ga", 0.8448, 0.5044, 0.6049], ["O", 0.6263, 0.6214, 0.9854], ["Ga", 0.589, 0.9162, 0.9272], ["O", 0.3717, 0.3758, 0.9834], ["O", 0.496, 0.29, 0.8624], ["O", 0.0652, 0.7577, 0.9606], ["O", 0.7263, 0.1825, 0.5436], ["O", 0.3353, 0.3233, 0.6806], ["Ga", 0.5458, 0.9182, 0.8399], ["Ga", 0.5153, 0.1293, 0.7557], ["Ga", 0.3482, 0.5319, 0.7802], ["O", 0.3743, 0.363, 0.432], ["Ga", 0.5673, 0.1806, 0.9025], ["O", 0.0135, 0.025, 0.4738], ["Ga", 0.1801, 0.7599, 0.5254], ["O", 0.7913, 0.6275, 0.8291], ["O", 0.2559, 0.6144, 0.6201], ["O", 0.8721, 0.8766, 0.9863], ["O", 0.4456, 0.0727, 0.6797], ["Ga", 0.0703, 0.0985, 0.5192], ["O", 0.6616, 0.0745, 0.7323], ["O", 0.5035, 0.799, 0.9529], ["O", 0.1393, 0.5941, 0.535], ["O", 0.8974, 0.3687, 0.8682], ["O", 0.5866, 0.0586, 0.8061], ["O", 0.8904, 0.3771, 0.4301], ["O", 0.5466, 0.9393, 0.6035], ["O", 0.0796, 0.4343, 0.6625], ["O", 0.28, 0.9152, 0.6134], ["Ga", 0.7743, 0.1352, 0.6916], ["Ga", 0.7836, 0.7978, 0.8425], ["Ga", 0.9137, 0.5352, 0.8543], ["O", 0.07, 0.5338, 0.8304], ["O", 0.3272, 0.7474, 0.5541], ["O", 0.0228, 0.0595, 0.5756], ["O", 0.6203, 0.7608, 0.5356], ["O", 0.9434, 0.8205, 0.8701], ["O", 0.1236, 0.1248, 0.9839], ["Ga", 0.3298, 0.2973, 0.8582], ["O", 0.9855, 0.5766, 0.9043], ["O", 0.6536, 0.1955, 0.6449], ["Ga", 0.0969, 0.2159, 0.8569], ["O", 0.5331, 0.2273, 0.9538], ["O", 0.2597, 0.1443, 0.8482], ["Ga", 0.7331, 0.6363, 0.515], ["O", 0.0018, 0.2533, 0.5323], ["O", 0.9767, 0.6155, 0.6055], ["Ga", 0.8431, 0.8579, 0.655], ["O", 0.2732, 0.6877, 0.7805], ["O", 0.0518, 0.5414, 0.456], ["O", 0.8326, 0.1713, 0.7953], ["O", 0.3014, 0.3897, 0.5462], ["Ga", 0.3112, 0.1749, 0.6512], ["O", 0.7174, 0.669, 0.4595], ["O", 0.1833, 0.35, 0.8809], ["O", 0.7494, 0.7349, 0.6749], ["O", 0.1928, 0.4706, 0.7491], ["O", 0.3798, 0.8811, 0.8303], ["Ga", 0.2889, 0.0169, 0.8134], ["O", 0.4694, 0.2247, 0.5149]]}, "structure_after_r2scan": {"lattice_angstrom": [[10.88, 0.0, 0.0], [0.0, 10.88, 0.0], [0.0, 0.0, 32.193]], "sites_fractional": [["Si", 0.9724, 0.9668, 0.4324], ["Si", 0.2783, 0.2508, 0.4181], ["Si", 0.9881, 0.479, 0.4173], ["Si", 0.3101, 0.7714, 0.4438], ["Si", 0.4853, 0.9889, 0.4176], ["Si", 0.7806, 0.2752, 0.4207], ["Si", 0.479, 0.4627, 0.4332], ["Si", 0.772, 0.7509, 0.4251], ["Si", 0.1304, 0.3647, 0.3802], ["Si", 0.3853, 0.1248, 0.3733], ["Si", 0.1173, 0.8823, 0.3827], ["Si", 0.373, 0.6236, 0.3882], ["Si", 0.6248, 0.3789, 0.3828], ["Si", 0.8783, 0.1148, 0.3834], ["Si", 0.6297, 0.8649, 0.3836], ["Si", 0.8787, 0.624, 0.3784], ["Si", 0.9995, 0.2441, 0.339], ["Si", 0.2466, 0.9984, 0.3383], ["Si", 0.0038, 0.7526, 0.3385], ["Si", 0.2515, 0.5017, 0.3405], ["Si", 0.5084, 0.2564, 0.3365], ["Si", 0.7476, 0.9969, 0.3399], ["Si", 0.4973, 0.7451, 0.3412], ["Si", 0.7486, 0.5015, 0.3383], ["Si", 0.125, 0.125, 0.2957], ["Si", 0.375, 0.375, 0.2957], ["Si", 0.125, 0.625, 0.2957], ["Si", 0.375, 0.875, 0.2957], ["Si", 0.625, 0.125, 0.2957], ["Si", 0.875, 0.375, 0.2957], ["Si", 0.625, 0.625, 0.2957], ["Si", 0.875, 0.875, 0.2957], ["Si", 0.0, 0.0, 0.2535], ["Si", 0.25, 0.25, 0.2535], ["Si", 0.0, 0.5, 0.2535], ["Si", 0.25, 0.75, 0.2535], ["Si", 0.5, 0.0, 0.2535], ["Si", 0.75, 0.25, 0.2535], ["Si", 0.5, 0.5, 0.2535], ["Si", 0.75, 0.75, 0.2535], ["Si", 0.125, 0.375, 0.2112], ["Si", 0.375, 0.125, 0.2112], ["Si", 0.125, 0.875, 0.2112], ["Si", 0.375, 0.625, 0.2112], ["Si", 0.625, 0.375, 0.2112], ["Si", 0.875, 0.125, 0.2112], ["Si", 0.625, 0.875, 0.2112], ["Si", 0.875, 0.625, 0.2112], ["Si", 0.0, 0.25, 0.169], ["Si", 0.25, 0.0, 0.169], ["Si", 0.0, 0.75, 0.169], ["Si", 0.25, 0.5, 0.169], ["Si", 0.5, 0.25, 0.169], ["Si", 0.75, 0.0, 0.169], ["Si", 0.5, 0.75, 0.169], ["Si", 0.75, 0.5, 0.169], ["Si", 0.125, 0.125, 0.1267], ["Si", 0.375, 0.375, 0.1267], ["Si", 0.125, 0.625, 0.1267], ["Si", 0.375, 0.875, 0.1267], ["Si", 0.625, 0.125, 0.1267], ["Si", 0.875, 0.375, 0.1267], ["Si", 0.625, 0.625, 0.1267], ["Si", 0.875, 0.875, 0.1267], ["Si", 0.9998, 0.0021, 0.0834], ["Si", 0.2476, 0.2525, 0.0851], ["Si", 0.0016, 0.4979, 0.0818], ["Si", 0.2497, 0.7506, 0.0826], ["Si", 0.5012, 0.9984, 0.0846], ["Si", 0.7541, 0.2469, 0.0831], ["Si", 0.4972, 0.5039, 0.0851], ["Si", 0.7554, 0.7436, 0.0847], ["Si", 0.123, 0.3675, 0.0383], ["Si", 0.3791, 0.1329, 0.0452], ["Si", 0.1339, 0.8869, 0.0407], ["Si", 0.3726, 0.623, 0.0392], ["Si", 0.6276, 0.3804, 0.0454], ["Si", 0.8723, 0.1188, 0.037], ["Si", 0.6225, 0.863, 0.0448], ["Si", 0.8819, 0.6265, 0.0382], ["Si", 0.0306, 0.2117, 0.9946], ["Si", 0.2577, 0.0256, 0.9985], ["Si", 0.9827, 0.7895, 0.0003], ["Si", 0.2691, 0.475, 0.9975], ["Si", 0.4827, 0.2795, 0.0047], ["Si", 0.7515, 0.9678, 0.9997], ["Si", 0.5269, 0.7202, 0.9987], ["Si", 0.7324, 0.5125, 0.0002], ["O", 0.3901, 0.55, 0.728], ["O", 0.3564, 0.9831, 0.9647], ["O", 0.975, 0.2569, 0.9495], ["O", 0.1741, 0.6907, 0.8778], ["O", 0.3338, 0.0545, 0.7598], ["Ga", 0.0208, 0.7398, 0.9053], ["Ga", 0.9529, 0.2107, 0.763], ["O", 0.373, 0.1544, 0.5996], ["O", 0.9247, 0.3834, 0.7472], ["Ga", 0.695, 0.5783, 0.6919], ["O", 0.1873, 0.7935, 0.4731], ["O", 0.8285, 0.9309, 0.8109], ["O", 0.5618, 0.4907, 0.6641], ["Ga", 0.023, 0.0827, 0.6887], ["O", 0.7734, 0.4463, 0.9571], ["O", 0.5644, 0.3715, 0.5801], ["Ga", 0.8357, 0.3217, 0.9284], ["O", 0.9871, 0.9233, 0.6585], ["Ga", 0.1005, 0.9437, 0.6139], ["O", 0.7256, 0.9834, 0.6659], ["O", 0.4175, 0.7102, 0.4726], ["O", 0.4973, 0.558, 0.814], ["O", 0.8959, 0.0753, 0.7282], ["Ga", 0.1457, 0.5273, 0.9042], ["O", 0.6639, 0.9989, 0.9603], ["Ga", 0.0452, 0.4445, 0.7833], ["O", 0.6756, 0.3582, 0.8171], ["Ga", 0.2267, 0.7739, 0.831], ["Ga", 0.7929, 0.2405, 0.8457], ["Ga", 0.5228, 0.4022, 0.8351], ["Ga", 0.5476, 0.5326, 0.6052], ["O", 0.5325, 0.4614, 0.4808], ["Ga", 0.903, 0.3633, 0.6892], ["O", 0.2455, 0.1602, 0.4565], ["O", 0.3627, 0.3694, 0.8128], ["Ga", 0.5694, 0.0333, 0.6498], ["Ga", 0.3422, 0.7511, 0.6329], ["O", 0.9277, 0.2032, 0.6579], ["O", 0.0941, 0.2055, 0.7256], ["O", 0.1873, 0.0511, 0.6707], ["O", 0.6369, 0.7983, 0.7962], ["O", 0.4859, 0.0478, 0.8961], ["O", 0.1193, 0.67, 0.6974], ["O", 0.5058, 0.7032, 0.6223], ["O", 0.8872, 0.6943, 0.5262], ["Ga", 0.9865, 0.2265, 0.602], ["O", 0.947, 0.1204, 0.863], ["O", 0.0668, 0.8328, 0.569], ["O", 0.7961, 0.8221, 0.604], ["Ga", 0.2538, 0.2448, 0.5681], ["O", 0.1211, 0.9177, 0.82], ["O", 0.8397, 0.3336, 0.5935], ["O", 0.4491, 0.5541, 0.5577], ["Ga", 0.6763, 0.2566, 0.5953], ["O", 0.0445, 0.2838, 0.806], ["O", 0.8318, 0.4699, 0.519], ["O", 0.8711, 0.8578, 0.4404], ["Ga", 0.7176, 0.0228, 0.7827], ["O", 0.6273, 0.8632, 0.8784], ["Ga", 0.0964, 0.579, 0.6516], ["Ga", 0.6872, 0.3556, 0.7583], ["O", 0.7049, 0.5878, 0.5844], ["Ga", 0.3093, 0.9675, 0.7065], ["Ga", 0.1719, 0.3491, 0.7101], ["Ga", 0.3539, 0.0944, 0.4937], ["O", 0.527, 0.0619, 0.4611], ["O", 0.5195, 0.3047, 0.7444], ["Ga", 0.6097, 0.1661, 0.497], ["O", 0.3376, 0.8026, 0.6916], ["Ga", 0.4572, 0.4114, 0.7017], ["Ga", 0.831, 0.3001, 0.5206], ["O", 0.7519, 0.2922, 0.7102], ["O", 0.222, 0.1081, 0.535], ["Ga", 0.2637, 0.6768, 0.7244], ["Ga", 0.9262, 0.7448, 0.5784], ["Ga", 0.2772, 0.5591, 0.5654], ["O", 0.4094, 0.9546, 0.5256], ["O", 0.7203, 0.2251, 0.8973], ["O", 0.7414, 0.24, 0.4697], ["O", 0.364, 0.9113, 0.4339], ["O", 0.2186, 0.5267, 0.9536], ["Ga", 0.9665, 0.963, 0.8427], ["Ga", 0.9812, 0.5547, 0.5096], ["Ga", 0.4499, 0.7789, 0.5216], ["Ga", 0.464, 0.3973, 0.5302], ["O", 0.816, 0.4885, 0.6643], ["O", 0.6768, 0.529, 0.7476], ["Ga", 0.384, 0.9915, 0.5807], ["Ga", 0.6288, 0.792, 0.5945], ["O", 0.1534, 0.2591, 0.6134], ["Ga", 0.6394, 0.6336, 0.7937], ["Ga", 0.8336, 0.5013, 0.6077], ["O", 0.6293, 0.6148, 0.9879], ["Ga", 0.5167, 0.9343, 0.9402], ["O", 0.3761, 0.373, 0.9869], ["O", 0.4694, 0.3125, 0.8814], ["O", 0.0593, 0.7632, 0.9581], ["O", 0.713, 0.1853, 0.5435], ["O", 0.3207, 0.3188, 0.6826], ["Ga", 0.5146, 0.9465, 0.8483], ["Ga", 0.492, 0.1322, 0.7576], ["Ga", 0.3429, 0.5181, 0.7837], ["O", 0.3695, 0.3601, 0.435], ["Ga", 0.5593, 0.1912, 0.9122], ["O", 0.007, 0.02, 0.4777], ["Ga", 0.1656, 0.7614, 0.5277], ["O", 0.7567, 0.6253, 0.84], ["O", 0.2483, 0.6037, 0.6224], ["O", 0.8655, 0.8759, 0.9859], ["O", 0.4265, 0.0677, 0.6795], ["Ga", 0.0533, 0.0955, 0.5247], ["O", 0.6363, 0.0689, 0.7343], ["O", 0.4907, 0.7761, 0.9541], ["O", 0.1246, 0.5949, 0.5381], ["O", 0.8939, 0.3627, 0.8714], ["O", 0.5641, 0.0671, 0.8095], ["O", 0.8861, 0.3755, 0.4324], ["O", 0.5384, 0.9431, 0.6025], ["O", 0.0631, 0.4222, 0.6723], ["O", 0.2728, 0.903, 0.6134], ["Ga", 0.7557, 0.1303, 0.6941], ["Ga", 0.7479, 0.8034, 0.8446], ["Ga", 0.8925, 0.5342, 0.8557], ["O", 0.0094, 0.5645, 0.8174], ["O", 0.314, 0.7394, 0.5546], ["O", 0.0161, 0.0642, 0.5826], ["O", 0.6123, 0.7618, 0.5376], ["O", 0.9159, 0.8288, 0.874], ["O", 0.1445, 0.1181, 0.9818], ["Ga", 0.3106, 0.2921, 0.861], ["O", 0.9783, 0.5723, 0.9044], ["O", 0.639, 0.1873, 0.6441], ["Ga", 0.0614, 0.2442, 0.8611], ["O", 0.5577, 0.229, 0.9655], ["O", 0.2228, 0.152, 0.8505], ["Ga", 0.7247, 0.6346, 0.5181], ["O", 0.987, 0.2504, 0.5339], ["O", 0.9708, 0.6057, 0.6106], ["Ga", 0.8286, 0.8517, 0.6615], ["O", 0.2659, 0.678, 0.7846], ["O", 0.0439, 0.5405, 0.4588], ["O", 0.8028, 0.1789, 0.7928], ["O", 0.292, 0.3911, 0.5456], ["Ga", 0.2987, 0.1745, 0.6515], ["O", 0.715, 0.6704, 0.4626], ["O", 0.1696, 0.3709, 0.8806], ["O", 0.743, 0.7335, 0.6872], ["O", 0.1915, 0.4506, 0.7554], ["O", 0.3543, 0.8964, 0.8343], ["Ga", 0.2573, 0.0258, 0.8133], ["O", 0.4606, 0.2232, 0.5153]]}, "definitions": "The barrier for holes is the channel's valence edge less the insulator's, and that for electrons is the insulator's conduction edge less the channel's. By our own rule, the glass's valence edge passes over one filled level for every 20 anions, which in oxides usually puts it 0.2 to 0.7 eV under the highest, and with nitrogen can put it further. Its conduction edge passes over up to as many empty levels that are spread over fewer than ten atoms.", "notes_on_the_results": {"why_null": "Most of this design's stacks have no gap, so charge can cross their interfaces and pin the line-up. The mean barriers are left null, as are those of each stack with no gap."}, "run_times": ["r²SCAN and HSE06 on the channel's crystal in our DFT code (8 atoms): 26 s on 16 vCPUs (Intel Xeon).", "melt, quench and vibrations of the glass with PET-MAD, 6 runs (125 atoms): 2,142 to 2,286 s each on 4 vCPUs (AMD EPYC).", "r²SCAN relaxation of the glass in our DFT code, 6 runs (125 atoms): 135 to 645 s each on 16 vCPUs (AMD EPYC, Intel Xeon).", "levels of the glass in our DFT code, once with HSE06 and twice with dielectric-dependent PBE0, 6 runs (125 atoms): 434 to 827 s each on 16 vCPUs (AMD EPYC).", "melt and quench of the insulator on the channel with PET-MAD, 10 runs (239 atoms): 600 to 1,430 s each on 16 vCPUs (AMD EPYC, Intel Xeon).", "r²SCAN relaxation of the stack in our DFT code, 10 runs (239 atoms): 125 to 309 s each on 16 vCPUs (AMD EPYC, Intel Xeon)."]}